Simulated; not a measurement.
{"formula": "V3RuRh6", "space_group": "P2_1/m", "property": "Mössbauer parameters", "of": {"nucleus": "99Ru"}, "method": {"name": "r²SCAN", "program": "dft", "known_error": "In our tests its isomer shifts missed 11 measured ones by 0.06 mm/s on average, of a range of 1.9."}, "notes": ["The parameters are for atoms at rest. Velocities are for the γ ray of 89.4 keV. The coupling is eQVzz, for the excited level's tabulated quadrupole moment Q of +231 mb (Stone, IAEA, INDC(NDS)-0833, 2021).", "The hyperfine field rests on the calculated magnetic order, leaves out its orbital and dipolar parts, which can be as large, and isn't given as a value. In our tests on two oxides, with parallel spins, it was 0.9 and 2.9 times the measured one.", "The isomer shift is against Ru metal, from the density at the nucleus by a straight line that is fitted to the measured shifts of 11 sites. Four of those are complex ions, which we calculated in salts of our own choice. We haven't compared this nucleus's calculated couplings with measured ones.", "The gradients are those of the magnetic state, whose order, uneven filling of the orbitals or slight distortion can give a site a gradient or an asymmetry that the structure's symmetry forbids.", "The remaining notes are on the crystal's structure and ground state.", "r²SCAN can give a metal moments that are too large, or that the real one lacks, and can choose the wrong order."], "caution": "The crystal's structure or ground state is in some doubt; see the notes after the results.", "structure": {"cell": {"a": 7.156, "b": 4.284, "c": 9.322, "beta": 109.19}, "sites": [["V", "2e", 0.0875, 0.25, 0.2334], ["V", "2e", 0.3008, 0.25, 0.0299], ["V", "2e", 0.6932, 0.25, 0.6284], ["Ru", "2e", 0.9026, 0.25, 0.4336], ["Rh", "2e", 0.0957, 0.25, 0.7321], ["Rh", "2e", 0.2973, 0.25, 0.5319], ["Rh", "2e", 0.4924, 0.25, 0.3285], ["Rh", "2e", 0.5004, 0.25, 0.8351], ["Rh", "2e", 0.7012, 0.25, 0.1329], ["Rh", "2e", 0.8928, 0.25, 0.9287]], "relaxed_in": "r²SCAN", "starting_structure": "a calculated one from the Alexandria database"}, "values": {"sites": {"Ru": {"isomer_shift_mm_per_s": 0.02, "quadrupole_coupling_mm_per_s": -0.22, "Vzz_1e21_V_per_m2": -2.89, "asymmetry": 0.67, "Vzz_axis": "along b", "contact_hyperfine_field_T": null}}}, "ground_state": {"method": "r²SCAN", "program": "dft", "energy_above_hull_meV_per_atom": 41, "magnetic_order": "ferromagnetic", "kind_of_order_is_decided_in_this_method": false}, "notes_on_the_results": {"notes": ["At Ru the calculation gives a contact hyperfine field of +1.3 T, counted as positive along the crystal's net spin moment.", "By Löwdin's projections, Ru's d orbitals hold 7.24 electrons, and dxy + dx²−y² − (dxz + dyz)/2 − dz² is +0.03, with z along the axis of Vzz. These counts move charge from anions to cations, so they compare only between sites with like neighbours, and to about 0.03 electron. A positive imbalance makes Vzz more positive, but uneven p orbitals, which aren't counted, often outweigh it.", "The remaining notes are on the crystal's structure and ground state.", "The magnetic order is undecided, since the lowest states are too close to rank with confidence."]}, "run_times": {"this_property": ["r²SCAN single point with electric field gradients, 2 runs (20 atoms, spin-polarised): 2.7 min (320 k-points) and 6.8 min (700 k-points) on 16 vCPUs (Intel Xeon).", "r²SCAN single point (20 atoms, 320 k-points, spin-polarised): 5.0 min on 16 vCPUs (Intel Xeon).", "Together these used 3.9 vCPU-hours."]}}